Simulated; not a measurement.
{"formula": "Rb2LaReN4", "space_group": "I-4", "property": "effective masses", "method": {"name": "r²SCAN without spin–orbit coupling or phonons, as the bare bands' conductivity masses, averaged over each edge's carriers at 300 K", "program": "The DFT code and BoltzTraP2 26.3.1", "known_error": "In our tests against HSE06 with spin–orbit coupling, r²SCAN's mean masses were 8% off for the electrons of 12 semiconductors and 13% off for the holes of nine, which were mostly too light."}, "notes": ["A carrier's mass is the harmonic mean over directions.", "The distance to the next band is the least at one k-point, among the states within 0.1 eV of the edge.", "Spin–orbit coupling on its heavy atoms can change the masses markedly.", "Coordinates of k are in the reciprocal axes of the conventional cell.", "The remaining notes are on the crystal's structure and ground state.", "The gap in r²SCAN is typically 20 to 30% too narrow, by our tests."], "values": {"electron_mass_mₑ": 0.72, "electron_masses_by_direction_mₑ": {"in the ab plane": 0.6, "along c": 1.1}, "electron_density_of_states_mass_mₑ": 0.73, "effective_density_of_conduction_states_at_300_K_per_cm3": 1.6e+19, "conduction_bottom_at": "Γ", "distance_to_the_next_conduction_band_eV": 0.84, "hole_mass_mₑ": 2.7, "hole_masses_by_direction_mₑ": {"in the ab plane": 2.2, "along c": 5.5}, "hole_density_of_states_mass_mₑ": 10, "effective_density_of_valence_states_at_300_K_per_cm3": 7.9e+20, "valence_top_at": "near k = (0.2, 0.63, 0.03)", "distance_to_the_next_valence_band_eV": 0.0}, "structure": {"cell": {"a": 6.351, "c": 8.517}, "sites": [["Rb", "2a", 0, 0, 0], ["Rb", "2c", 0, 0.5, 0.25], ["La", "2b", 0, 0, 0.5], ["Re", "2d", 0, 0.5, 0.75], ["N", "8g", 0.1294, 0.3007, 0.631]], "relaxed_in": "r²SCAN", "starting_structure": "a calculated one from the Alexandria database"}, "ground_state": {"method": "r²SCAN", "program": "dft", "energy_above_hull_meV_per_atom": 0, "magnetic_order": "none"}, "run_times": {"this_property": ["r²SCAN single point with band energies, 2 runs (8 atoms, 4×4×4 k-mesh): 7 s (bands at 1 k-point) and 12 s (bands at 52 k-points) on 4 vCPUs (Intel Xeon).", "r²SCAN single point with band energies, 4 runs (8 atoms, 4×4×4 k-mesh): from 7 s (bands at 267 k-points) to 10 s (bands at 320 k-points) on 16 vCPUs (AMD EPYC), summing to 35 s.", "BoltzTraP2, band interpolation and Boltzmann transport (8 atoms, 4 bands, 569 irreducible k-points): 6 s on 4 vCPUs (Intel Xeon).", "Together these used 11 vCPU-minutes."]}}